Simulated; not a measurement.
{"formula": "InP", "space_group": "P6_3mc", "property": "a calculation that gave no result", "of": {"calculation": "a search for hops in a learned potential", "settings": {"ion": "P", "by": "interstitial"}}, "method": {"name": "a search for hops in a learned potential, for the crystal as relaxed in r²SCAN+rVV10", "program": "UPET 0.3.1, and the DFT code"}, "notes": ["The remaining notes are on the crystal's structure and ground state.", "The gap in r²SCAN+rVV10 is typically 20 to 30% too narrow, by our tests."], "structure": {"cell": {"a": 4.155, "c": 6.82}, "sites": [["In", "2b", "1/3", "2/3", 0], ["P", "2b", "1/3", "2/3", 0.3745]], "relaxed_in": "r²SCAN+rVV10", "starting_structure": "a calculated one from the Open Quantum Materials Database"}, "ground_state": {"method": "r²SCAN+rVV10", "program": "dft", "energy_above_hull_meV_per_atom": 0, "magnetic_order": "none"}, "notes_on_the_results": {"notes": ["No barrier is given for interstitial P, since the learned potential PET-MAD lets the extra P bond to another, as a neutral atom would and an ion wouldn't, so it may have missed the ion's own hops. So DFT had no sound path to calculate. The search ran in the learned potential PET-MAD, in a supercell of 48 atoms that repeats every 10.8 Å, with the crystal's lattice held. The interstitial and its saddles were then relaxed again in a cell of 192 atoms (18.0 Å), whose energies are given. The potential has no notion of charge. The interstitial can rest in several forms. Form A is a pair of P atoms 2.15 Å apart that share one P site. Form B, which is 0.15 eV higher, is at (0.06, 0.31, 0.11), with 1 In at 2.42 Å and 2 P at 2.24 Å (1 atom of In has moved 1.1 Å). Form C, which is 0.35 eV higher, is a pair of P atoms 2.13 Å apart that share one P site. Energies are counted from the interstitial's lowest form. The interstitial's lowest hops are one from form A to form A, of 1.84 Å along a, with its saddle at 0.36 eV; one from form A to form C, of 1.65 Å, at 0.40 eV; one from form B to form B, of 1.81 Å along a, at 0.45 eV; one from form B to form B, of 2.58 Å along a, at 0.45 eV; one from form C to form C, of 1.92 Å along a, at 0.45 eV. Of 38 candidate hops, 17 were followed to a saddle. The search dropped 10 of the 38 beforehand, for lying over about 5 eV halfway or for sliding to another resting place. As the potential relaxes them, without DFT, the hops that it followed to a saddle cross the crystal in all three directions at 0.53 eV, which fails a check and may be far off. That figure doesn't count as a value. Every barrier, place, length and energy here, but the perfect crystal's, comes from structures that the learned potential relaxed and DFT didn't. The potential's own figures are also in doubt, since the interstitial's forms shift against each other by 0.18 eV between supercells of 48 and 192 atoms. Within one search, any second potential only recalculates the energies, with no atom moved, and its figures aren't given here."]}, "run_times": {"this_calculation": ["The learned potential PET-MAD, relaxations and nudged elastic bands for an interstitial's hops, then single points of the smaller cell in PET-OMat (49 atoms, at least 17 paths, minima and saddles relaxed again with 193 atoms): 1.8 h on 16 vCPUs (AMD EPYC)."]}}